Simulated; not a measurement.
{"formula": "FeCo3Al2", "space_group": "P4/mmm", "property": "magnetic moments under pressure", "method": {"name": "r²SCAN, from cells of slightly less and more volume with the shape and atoms relaxed, at 0 K", "program": "dft", "known_error": "In our tests of r²SCAN on three strongly magnetic metals, the net moment's fall with pressure was within 12% of the measured one in two of them, but three times too small in YFe₂, and in 29 crystals whose d ln m/d ln V was 1 or more, another meta-GGA found no magnetic order in half, and typically differed by a factor of two in the rest."}, "notes": ["The remaining notes are on the crystal's structure and ground state.", "r²SCAN puts the magnetic metals Cr, Fe and Co too low in energy beside many of their compounds, so one that has been made can seem unstable, most of all where that element is among its competing phases.", "r²SCAN can give a metal moments that are too large, or that the real one lacks, and can choose the wrong order."], "values": {"log_moment_slope_with_log_volume": 0.66, "hydrostatic_bulk_modulus_GPa": 188}, "structure": {"cell": {"a": 2.835, "c": 8.521}, "sites": [["Fe", "1a", 0, 0, 0], ["Co", "1d", 0.5, 0.5, 0.5], ["Co", "2h", 0.5, 0.5, 0.1611], ["Al", "2g", 0, 0, 0.3321]], "relaxed_in": "r²SCAN", "starting_structure": "a calculated one from the Alexandria database"}, "ground_state": {"method": "r²SCAN", "program": "dft", "energy_above_hull_meV_per_atom": 22, "magnetic_order": "ferromagnetic"}, "notes_on_the_results": {"notes": ["With 2% less and more volume (steps of 0.02 in ln V), and the shape and atoms relaxed, in the same magnetic order, the pressure changes by +3.95 and −3.58 GPa, which is a bulk modulus of 188 GPa. Each 1% of volume changes a by 0.33% and c by 0.35%.", "The integral of the spin density's size, which is 1.14 μB per atom, changes by −1.29% when squeezed and by +1.35% when stretched, so d ln m/d ln V is 0.66. The net moment changes by −0.029 and +0.035 μB per formula unit."]}, "run_times": {"this_property": ["r²SCAN relaxation in a fixed cell, 5 runs (6 atoms, 1,152 k-points, spin-polarised): from 8 s (1 step) to 18 s (3 steps) on 16 vCPUs (AMD EPYC), summing to 60 s."]}}